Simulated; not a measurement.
{"material": "amorphous Sb₈Te₇₄Se₁₈", "family": "selector and phase-change alloys", "design": {"base": "Te", "second": "Se", "second_percent": 18, "third": "Sb", "third_percent": 8, "fourth": null, "fourth_percent": 0}, "nominal_atomic_percent": {"Sb": 8.0, "Se": 18.0, "Te": 74.0}, "method": "One cell of this glass, which learned potentials quenched from the melt and DFT then relaxed. One cell's values scatter about the glass's. The melts were cooled under a load, which was chosen to bring six trial glasses near their measured densities. So fast a quench leaves more disorder than a real glass has, and the composition may really crystallise or unmix. VASP then calculated the cells in r²SCAN+rVV10 at one k-point, without spin. A cell counts as relaxed if no force is over 0.15 eV/Å. A learned potential proposes how the ions follow a strain or a field, and directions in which it slides are pinned. That can leave one cell's modulus a fifth too high. The moduli are Voigt's averages, an upper bound. Neighbours are counted within 0.4 Å of the sum of their covalent radii but not across four-membered rings, and their means are over the atoms. The mean bond length averages each kind of bond's median. The formation energy is from the elements' crystals and molecules, whose runs had their own cutoff and k-meshes, with no correction. The electrons' responses are plain r²SCAN's. The spectrum is of independent electrons on a finer mesh, with the empty bands raised by HSE06's shift. Tauc's line is fitted where α is 100,000 to 400,000 per cm. The index is at 1550 nm, from that spectrum alone. The index leaves out the defects' absorption, below the Tauc gap or under 0.25 eV in r²SCAN. A nearly gapless cell's index can be a fifth from the others'.", "check_against_measurements": {"summary": "Against measurements on chalcogenide films and glasses, this method's mean error, and its root-mean-square error in a change, were: density 3% low and 4% (32 cases, and 1 with no value); Young's modulus 14% low and 20% (32 cases); index 7% high and 11% (18 cases); dielectric constant κ 4% high and 24% (8 cases, and 2 with no value); Tauc gap 22% low and 29% (27 cases). Over amorphous materials of all sorts, they were 1% high and 2% for 50 bond lengths, and 1% high and 13% for 53 coordination numbers. Between like materials the Tauc gap did no better than predicting no change. There were too few cases to judge dielectric constant κ. No formation energy or thermal conductivity was compared.", "properties": {"density": {"bar": "met", "least_change_taken_as_resolved": "10%"}, "Young's modulus": {"bar": "missed, with an error in a change of 20%, against a bar of 13% and 44% for predicting no change", "least_change_taken_as_resolved": "22%"}, "refractive index": {"bar": "missed, with an error in a change of 11%, against a bar of 3.5% and 22% for predicting no change", "least_change_taken_as_resolved": "13%"}, "mean bond length": {"bar": "missed, with an error in a change of 2.7% among films, against a bar of 2% and 22% for predicting no change", "least_change_taken_as_resolved": "4%"}, "mean coordination number": {"bar": "missed, with an error in a change of 13% (15% among films), against a bar of 10% and 69% for predicting no change", "least_change_taken_as_resolved": "17%"}}, "failed": {"Tauc gap, between like materials": "an error in a change of 29%, against a bar of 9% and 24% for predicting no change"}}, "atoms_in_the_cell": {"Sb": 8, "Se": 18, "Te": 74}, "density_g_per_cm3": 5.53, "youngs_modulus_gpa": 16.835, "mean_coordination": 2.26, "mean_bond_length_angstrom": 2.769, "formation_energy_ev_per_atom": 0.072, "bulk_modulus_gpa": 16.073, "shear_modulus_gpa": 6.351, "failures": [], "structure_from_the_learned_potential": {"cubic_cell_side_angstrom": 15.034, "positions_angstrom": {"Sb": [[7.693, 12.401, 1.499], [11.643, 10.191, 7.81], [9.738, 6.342, 8.728], [5.635, 10.619, 10.328], [11.299, 4.061, 6.032], [9.511, 9.374, 3.555], [12.705, 8.093, 11.556], [8.09, 5.757, 4.975]], "Se": [[10.177, 6.91, 6.123], [12.211, 7.599, 9.035], [3.32, 5.965, 1.042], [5.297, 11.704, 2.423], [14.428, 14.821, 1.672], [13.978, 5.778, 2.983], [7.069, 8.982, 4.553], [12.196, 11.429, 2.65], [13.025, 5.502, 11.628], [4.558, 5.188, 4.632], [8.855, 12.362, 4.117], [10.89, 3.983, 8.6], [9.048, 3.325, 5.004], [9.129, 10.262, 7.156], [9.652, 6.729, 2.78], [6.62, 12.362, 13.859], [10.3, 8.237, 12.512], [8.614, 9.937, 1.183]], "Te": [[1.717, 8.578, 8.939], [2.684, 14.056, 8.034], [7.006, 5.214, 7.788], [7.553, 6.524, 0.963], [5.333, 3.906, 10.522], [12.921, 8.958, 5.559], [3.982, 7.449, 5.656], [5.17, 6.237, 14.177], [4.445, 9.07, 14.296], [14.981, 10.779, 9.006], [6.252, 11.713, 6.274], [7.909, 2.859, 11.559], [6.853, 7.06, 11.581], [5.084, 14.804, 4.847], [1.424, 5.47, 3.806], [14.144, 2.392, 1.958], [6.251, 13.982, 7.898], [4.252, 3.196, 13.14], [5.768, 7.746, 7.87], [5.538, 9.163, 2.514], [1.772, 10.453, 2.894], [2.743, 5.15, 9.628], [12.837, 11.544, 0.061], [14.306, 4.419, 7.654], [5.605, 0.354, 0.652], [12.136, 12.824, 6.476], [7.002, 0.816, 3.186], [11.388, 0.535, 14.568], [1.092, 6.188, 6.506], [1.787, 14.946, 12.36], [2.641, 8.698, 11.588], [8.431, 2.352, 0.412], [10.389, 0.446, 9.208], [0.99, 11.194, 0.164], [11.276, 2.39, 12.521], [14.711, 14.034, 4.093], [4.687, 0.527, 12.679], [11.268, 11.608, 10.424], [9.309, 5.783, 11.946], [13.903, 5.122, 13.998], [12.288, 1.379, 5.66], [1.256, 2.683, 8.905], [1.907, 8.115, 0.444], [12.042, 8.215, 0.057], [3.895, 12.047, 14.269], [11.061, 2.301, 1.704], [6.851, 4.032, 1.94], [3.172, 1.763, 4.75], [0.005, 10.663, 6.168], [14.592, 11.286, 12.468], [4.455, 3.306, 6.676], [7.074, 9.926, 12.846], [10.14, 11.7, 14.131], [2.013, 5.973, 12.166], [4.047, 10.462, 7.483], [13.916, 8.261, 2.241], [14.03, 13.99, 12.079], [2.934, 0.173, 1.363], [10.854, 13.548, 3.015], [7.111, 13.029, 10.347], [2.481, 2.797, 0.603], [3.261, 11.992, 11.525], [10.288, 13.639, 12.179], [7.914, 1.785, 9.024], [13.149, 13.486, 9.215], [14.451, 2.839, 4.741], [13.625, 2.035, 11.054], [0.195, 0.151, 7.586], [11.543, 5.499, 0.39], [4.02, 1.316, 9.063], [9.654, 14.041, 6.913], [2.174, 12.917, 4.06], [0.496, 2.285, 13.283], [8.289, 9.182, 9.354]]}}, "structure_relaxed_by_dft": {"cubic_cell_side_angstrom": 15.262, "positions_angstrom": {"Sb": [[7.74, 12.84, 1.208], [11.781, 10.47, 7.987], [9.857, 6.484, 8.604], [5.627, 10.698, 10.22], [11.614, 4.225, 6.039], [9.515, 9.656, 3.248], [12.981, 7.853, 11.405], [8.361, 6.0, 4.761]], "Se": [[10.398, 7.088, 6.057], [12.331, 7.669, 8.886], [3.284, 5.777, 0.96], [5.403, 12.085, 2.124], [0.004, 14.887, 1.817], [14.213, 5.786, 2.776], [7.196, 9.335, 4.419], [12.505, 11.724, 2.952], [12.966, 5.227, 11.562], [4.586, 5.524, 4.669], [8.833, 12.851, 3.742], [10.848, 4.055, 8.517], [9.432, 3.619, 4.739], [9.328, 10.478, 7.188], [9.731, 7.035, 2.605], [6.665, 12.778, 13.679], [10.67, 8.327, 12.47], [8.229, 10.056, 0.925]], "Te": [[1.858, 8.936, 8.984], [2.54, 14.374, 8.546], [7.138, 5.275, 7.756], [7.433, 6.679, 0.867], [5.478, 4.2, 10.753], [13.225, 9.517, 5.725], [4.249, 7.884, 5.702], [5.029, 6.245, 14.449], [4.46, 9.201, 14.469], [15.183, 10.962, 9.459], [6.386, 12.173, 6.14], [8.009, 3.137, 11.917], [7.021, 7.306, 11.675], [5.011, 0.181, 5.11], [1.318, 5.701, 3.848], [14.34, 2.082, 2.086], [6.24, 14.243, 8.004], [4.109, 3.242, 13.184], [5.968, 7.762, 7.941], [5.78, 9.491, 2.165], [2.296, 10.381, 3.111], [2.917, 5.285, 9.532], [13.395, 11.493, 0.44], [14.622, 4.594, 7.781], [5.935, 0.155, 1.01], [12.291, 13.25, 6.912], [6.937, 1.212, 3.416], [11.225, 0.367, 15.101], [0.803, 6.501, 6.444], [1.662, 14.796, 12.848], [2.744, 8.72, 11.616], [8.515, 2.548, 0.746], [10.246, 0.33, 9.806], [1.274, 11.151, 0.56], [11.249, 2.021, 12.838], [0.089, 13.968, 4.25], [4.644, 0.609, 12.472], [11.285, 11.676, 10.826], [9.474, 5.957, 11.934], [14.046, 5.039, 13.87], [12.419, 1.446, 5.932], [1.315, 2.886, 9.045], [1.878, 8.236, 0.528], [12.343, 8.266, 15.231], [4.206, 12.263, 14.156], [11.181, 2.272, 1.895], [6.852, 4.253, 2.163], [2.948, 2.015, 4.975], [15.152, 11.295, 6.634], [15.012, 11.03, 12.964], [4.197, 3.853, 6.609], [7.301, 10.008, 12.698], [10.642, 11.326, 14.784], [1.872, 6.065, 11.984], [4.261, 10.805, 7.384], [14.285, 8.268, 2.084], [14.243, 13.703, 12.636], [3.112, 15.189, 1.511], [11.097, 13.849, 3.065], [7.339, 12.936, 10.139], [2.679, 2.538, 0.668], [3.358, 12.176, 11.486], [10.133, 13.249, 12.872], [7.842, 1.72, 9.542], [13.229, 13.577, 9.782], [14.647, 2.679, 4.748], [13.684, 1.55, 11.63], [0.029, 0.2, 8.176], [11.846, 5.538, 0.186], [3.905, 1.224, 9.707], [9.896, 14.698, 7.152], [2.589, 12.92, 4.321], [0.492, 1.994, 13.644], [8.422, 9.446, 9.376]]}}, "run_times": ["melt and quench on a learned NEP in LAMMPS, and an anneal on PET-MAD-S 1.6, 6 runs (100 atoms): 628 to 1,222 s each on 4 vCPUs (AMD EPYC, Intel Xeon).", "r²SCAN+rVV10 relaxation in VASP, 6 runs (100 atoms): 1,435 to 3,325 s each on 16 vCPUs (AMD EPYC, Intel Xeon).", "a step, with no result, 4 runs: 62 to 186 s each on 16 vCPUs (AMD EPYC, Intel Xeon).", "r²SCAN+rVV10 elastic constants in VASP, 5 runs (100 atoms): 1,163 to 2,379 s each on 16 vCPUs (AMD EPYC, Intel Xeon).", "HSE06 levels in VASP, 4 runs (100 atoms): 240 to 298 s each on 16 vCPUs (AMD EPYC, Intel Xeon).", "r²SCAN optical spectrum in VASP, 4 runs (100 atoms): 759 to 1,374 s each on 16 vCPUs (AMD EPYC).", "r²SCAN+rVV10 elastic constants in VASP, with no result: 264 s on 16 vCPUs (Intel Xeon)."]}